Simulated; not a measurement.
{"formula": "MgZnSi2As4", "space_group": "I-4", "property": "spin–orbit splittings at the band edges", "method": {"name": "r²SCAN with spin–orbit coupling", "program": "dft", "known_error": "In our tests on 11 semiconductors with no atom heavier than tellurium, r²SCAN's split-off energies were typically 5% under the measured ones (in Carrier and Wei, arXiv:cond-mat/0403409), while its gaps are usually too narrow, and its spin splittings have had only one test against measurement (Sakano et al., arXiv:1205.3005)."}, "notes": ["The bands, and so the gap, were made self-consistent with spin–orbit coupling, with no atom moved.", "Coordinates of k are in the reciprocal axes of the conventional cell.", "The remaining notes are on the crystal's structure and ground state.", "The gap in r²SCAN is typically 20 to 30% too narrow, by our tests."], "structure": {"cell": {"a": 5.741, "c": 10.894}, "sites": [["Mg", "2a", 0, 0, 0], ["Zn", "2c", 0, 0.5, 0.25], ["Si", "2b", 0, 0, 0.5], ["Si", "2d", 0, 0.5, 0.75], ["As", "8g", 0.2253, 0.2425, 0.6283]], "relaxed_in": "r²SCAN", "starting_structure": "a calculated one from the Open Quantum Materials Database"}, "values": {"r²SCAN_gap_without_the_coupling_eV": 1.49, "r²SCAN_gap_with_the_coupling_eV": 1.44, "valence_top_at": "near k = (0.01, 0, 0)", "conduction_bottom_at": "near k = (0.01, 0, 0)", "valence_split_off_energy_eV": 0.28, "valence_spin_splitting_meV": 4, "valence_spin_splitting_coefficient_α_eV_Å": 0.22, "conduction_spin_splitting_meV": 0, "conduction_spin_splitting_coefficient_α_eV_Å": "under 0.05"}, "ground_state": {"method": "r²SCAN", "program": "dft", "energy_above_hull_meV_per_atom": 14, "magnetic_order": "none"}, "notes_on_the_results": {"notes": ["Without the coupling, the valence edge at Γ has three levels within 178 meV. With it, the second pair of levels there lies 137 meV lower than the first, and the third 381 meV lower. That fits one threefold level which the crystal field has split, with a split-off energy of 283 meV, though the levels' orbitals weren't examined.", "Without the coupling, the conduction edge isn't a threefold level that lies clear of the other bands, so it gets no split-off energy.", "Spins at the valence edge: the band's two branches lie 4.1 meV apart. The edge lies 0.009 Å⁻¹ from Γ, where time reversal makes them meet, and 1.1 meV higher than the band there. Near Γ they part by 2αk, with a linear coefficient α of 0.22 eV Å across [0 0 1] and next to nothing along it. The spins turn the opposite way to k as k goes round the point, in Dresselhaus's pattern. Their component along any one axis makes up at most 50% of their squared length, with each direction of k weighted by its splitting squared.", "Spins at the conduction edge: the band's two branches lie within 1 meV of each other. Near Γ they have no splitting that is linear in k, or one with a coefficient under 0.05 eV Å."]}, "run_times": {"this_property": ["r²SCAN+SOC single point with band energies (8 atoms, 4×4×4 k-mesh, with a search for the band edges): 59 s on 16 vCPUs (AMD EPYC)."]}}